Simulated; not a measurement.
{"formula": "DyMn6Ge6", "space_group": "P6/mmm", "property": "altermagnetism and spin splitting", "method": {"name": "r²SCAN", "program": "our DFT code", "known_error": "Its classing of a given order agreed with a second analysis for all 137 antiferromagnets in our tests, so it is as sure as the calculated order and structure."}, "notes": ["The class leaves out the moments of the 4f electrons that are held in the core, and so holds only while those have no order of their own.", "The remaining notes are on the crystal's structure and ground state.", "Dy is calculated as trivalent, with its 4f electrons held in the core, so their moment and levels are left out. Its PAW file is pslibrary's, regenerated with an added f projector that was set by agreement with VASP.", "r²SCAN can give a metal moments that are too large, or that the real one lacks, and can choose the wrong order."], "values": {"is_altermagnet_without_4f_moments": false, "largest_spin_moment_within_a_sphere_without_4f_moments_μB": 2.45, "best_other_order_less_best_altermagnet_meV_per_magnetic_atom": -171}, "structure": {"cell": {"a": 5.178, "c": 8.139}, "sites": [["Dy", "1a", 0, 0, 0], ["Mn", "6i", 0.5, 0, 0.2515], ["Ge", "2c", "1/3", "2/3", 0], ["Ge", "2d", "1/3", "2/3", 0.5], ["Ge", "2e", 0, 0, 0.3444]], "relaxed_in": "r²SCAN", "starting_structure": "a measured one from the Crystallography Open Database"}, "ground_state": {"method": "r²SCAN", "program": "our DFT code", "energy_above_hull_meV_per_atom": 30, "magnetic_order_without_4f_moments": "antiferromagnetic"}, "notes_on_the_results": {"notes": ["In the calculated order, spins are parallel out to 4.05 Å, and opposed in all of the Mn–Mn pairs at 4.09 Å and in none at 4.48 Å. The real crystal's pattern can be another.", "It isn't an altermagnet, since a translation takes one spin's atoms to the other's, which makes the two spins' bands the same at every k-point. Of the orders that were searched, the best altermagnet lies 171 meV per Mn higher. That compares the best order of each sort on the structure and k-points of the search's rougher runs, and so leaves out what each gains by relaxing."]}}